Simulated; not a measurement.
{"formula": "Ca2BeSi2O7", "space_group": "P-42_1m", "property": "second-order optical susceptibility", "method": {"name": "r²SCAN perturbation theory to third order, for the electrons at low frequency with the ions held", "program": "The DFT code, with our own scripts for the figures over directions", "known_error": "In our tests on 17 crystals with gaps over 1.5 eV in r²SCAN, a main entry was typically 15% from the one measured with infrared light and at worst 3 times it, in NaNO₂, and small entries were far rougher."}, "notes": ["The response has local fields but no excitons, and keeps r²SCAN's own gap, which is about 5.8 eV on its k-mesh, though a mesh can miss the band edges.", "d is half of χ⁽²⁾, in Voigt's notation with x, y and z along a, b and c. Symmetry, and Kleinman's at low frequency, gives the entries that aren't listed, and all change sign in the inverted crystal.", "A powder's d is Kurtz and Perry's root mean square over orientations, which ignores phase matching. The largest d is a size, without its sign.", "Miller's ratio is the powder's d over the cube of the mean linear susceptibility.", "The remaining notes are on the crystal's structure and ground state.", "The gap in r²SCAN is typically 20 to 30% too narrow, by our tests."], "values": {"powder_d_pm_per_V": 0.08, "largest_d_with_pump_and_harmonic_polarised_alike_pm_per_V": 0.11, "light_polarised_for_that_d": "at θ = 55° from z and φ = 45° from x", "d_pm_per_V": {"d14": -0.09}, "refractive_indices_for_light_polarised": {"across c": 1.684, "along c": 1.698}, "miller_ratio_pm_per_V": 0.013}, "measured": ["Measured: refractive index 1.664 (gugiaite, at 589 nm, in the basal plane).", "Measured: refractive index 1.672 (gugiaite, at 589 nm, along c)."], "structure": {"cell": {"a": 7.411, "c": 4.984}, "sites": [["Ca", "4e", 0.164, 0.664, 0.4872], ["Be", "2a", 0, 0, 0], ["Si", "4e", 0.3526, 0.8526, 0.0397], ["O", "2c", 0, 0.5, 0.8338], ["O", "4e", 0.3598, 0.8598, 0.7185], ["O", "8f", 0.0863, 0.1647, 0.8185]], "relaxed_in": "r²SCAN", "starting_structure": "a measured one from the Crystallography Open Database"}, "ground_state": {"method": "r²SCAN", "program": "dft", "energy_above_hull_meV_per_atom": 0, "magnetic_order": "none"}, "run_times": {"this_property": ["r²SCAN DFPT Raman tensors and χ⁽²⁾ with their ground state (24 atoms, 36 k-points, further k-points of its own for the field's response): 34 s on 16 vCPUs (AMD EPYC)."]}}